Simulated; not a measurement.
{"formula": "CuPtAsS2", "space_group": "Cmc2_1", "property": "plasma frequency and Fermi velocity", "method": {"name": "r²SCAN", "program": "The DFT code and BoltzTraP2 26.3.1", "known_error": "In our tests on 28 metals, its plasma frequencies missed the measured ones by 13% in the median and were mostly too high, most of all in the magnets Fe and FeSn, at 1.7 and 2.6 times the measured."}, "notes": ["BoltzTraP2 interpolated the bands from 1380 irreducible k-points. The sums over the Fermi surface are at 300 K, without spin–orbit coupling. The plasma frequency is Drude's, unscreened. All electrons are taken to have one mean free path λ, which isn't calculated. Correlations that make electrons heavier are left out.", "The remaining notes are on the crystal's structure and ground state.", "r²SCAN puts Cu's and Ag's filled d levels too high, so such a compound's gap is typically 0.6 to 1.1 eV too narrow, and can close."], "caution": "Some of these results are doubtful; see the notes after them.", "structure": {"cell": {"a": 3.767, "b": 15.83, "c": 5.87}, "sites": [["Cu", "4a", 0, 0.0514, 0], ["Pt", "4a", 0, 0.3236, -0.013], ["As", "4a", 0, 0.2673, 0.5964], ["S", "4a", 0, 0.0822, 0.3752], ["S", "4a", 0, 0.383, 0.3662]], "relaxed_in": "r²SCAN", "starting_structure": "a measured one from the Crystallography Open Database"}, "values": {"plasma_frequency_eV": 0.57, "rms_fermi_velocity_1e5_m_per_s": 2.52, "resistivity_times_mean_free_path_1e-16_ohm_m2": 393, "lowest_plasma_frequency_eV": 0.48, "highest_plasma_frequency_eV": 0.65, "resistivity_times_mean_free_path_along_best_axis_1e-16_ohm_m2": 312, "resistivity_times_mean_free_path_along_worst_axis_1e-16_ohm_m2": 497}, "ground_state": {"method": "r²SCAN", "program": "dft", "energy_above_hull_meV_per_atom": 0, "magnetic_order": "none"}, "notes_on_the_results": {"notes": ["The plasma frequency is 0.65 eV along a, 0.57 along c and 0.48 along b, with a root mean square of 0.57.", "The resistivity times λ is 312 × 10⁻¹⁶ Ω m² along a, 414 along c and 497 along b, with a harmonic mean of 393.", "In this method it has few carriers, whose number rests on a slight overlap of the bands, so these figures are only rough."]}, "run_times": {"this_property": ["r²SCAN single point with band energies, 7 runs (10 atoms, 288 k-points): from 16 s (bands at 235 k-points) to 2.0 min (bands at 1,380 k-points) on 16 vCPUs, summing to 4.9 min.", "BoltzTraP2, band interpolation and Boltzmann transport, 4 runs (10 atoms, 4 bands): from 2 s (83 irreducible k-points) to 11 s (1,380 irreducible k-points) on 4 vCPUs (AMD EPYC), summing to 20 s.", "Together these used 79 vCPU-minutes."]}}